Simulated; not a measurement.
{"formula": "K2Si2O5", "space_group": "Cc", "property": "band gap under pressure", "method": {"name": "r²SCAN, from cells of slightly less and more volume with the shape and atoms relaxed, at 0 K", "program": "dft", "known_error": "In our tests of r²SCAN on nine mostly stiff crystals without moments, the gap's dE/d ln V was on average 1.0 eV from the measured one and its dE/dP 7 meV per GPa, though a soft crystal's error per GPa can be many times that."}, "notes": ["The remaining notes are on the crystal's structure and ground state.", "The gap in r²SCAN is typically 20 to 30% too narrow, by our tests."], "caution": "Some of these results are doubtful; see the notes after them.", "structure": {"cell": {"a": 16.445, "b": 11.258, "c": 9.958, "beta": 116.19}, "sites": [["K", "4a", 0, 0.015, 0], ["K", "4a", 0.0221, 0.2366, 0.7626], ["K", "4a", 0.0611, 0.4768, 0.9441], ["K", "4a", 0.1587, 0.2236, 0.6012], ["K", "4a", 0.3106, 0.2318, -0.0035], ["K", "4a", 0.363, 0.2413, 0.4082], ["Si", "4a", 0.1046, 0.2713, 0.2158], ["Si", "4a", 0.2007, 0.0269, 0.3541], ["Si", "4a", 0.2205, 0.4839, 0.8026], ["Si", "4a", 0.3284, 0.0175, 0.7001], ["Si", "4a", 0.3416, 0.4823, 0.6433], ["Si", "4a", 0.446, 0.2525, 0.8028], ["O", "4a", 0.0404, 0.298, 0.3023], ["O", "4a", 0.047, 0.2432, 0.0455], ["O", "4a", 0.1199, 0.058, 0.7625], ["O", "4a", 0.1614, 0.3804, 0.8191], ["O", "4a", 0.1658, 0.3915, 0.2402], ["O", "4a", 0.1791, 0.1705, 0.3202], ["O", "4a", 0.2374, 0.015, 0.5372], ["O", "4a", 0.2557, 0.4411, 0.677], ["O", "4a", 0.2907, 0.0039, 0.828], ["O", "4a", 0.3086, 0.4815, 0.4605], ["O", "4a", 0.3647, 0.1558, 0.7126], ["O", "4a", 0.3818, 0.3959, 0.22], ["O", "4a", 0.4004, 0.0818, 0.2235], ["O", "4a", 0.4155, 0.3716, 0.6954], ["O", "4a", 0.4641, 0.2762, 0.9689]], "relaxed_in": "r²SCAN", "starting_structure": "a measured one from the Crystallography Open Database"}, "values": {"gap_slope_with_pressure_meV_per_GPa": null, "gap_slope_with_log_volume_eV": null, "least_direct_gap_slope_with_log_volume_eV": null, "hydrostatic_bulk_modulus_GPa": null}, "ground_state": {"method": "r²SCAN", "program": "dft", "energy_above_hull_meV_per_atom": 0, "band_gap_eV": 5.09, "magnetic_order": "none"}, "notes_on_the_results": {"notes": ["Under pressure the structure rearranges, with atoms moving by up to 0.12 Å, so the numbers that follow may be far off, and don't count as results. With 2% less and more volume (steps of 0.02 in ln V), and the shape and atoms relaxed, the pressure changes by +0.77 and −0.76 GPa, which is a bulk modulus of 38.3 GPa. Each 1% of volume changes a by 0.61%, b by 0.18% and c by 0.36%, and the angles too. The r²SCAN gap changes by +79 meV when squeezed and by −81 meV when stretched, so dE/d ln V is −3.99 eV and dE/dP is 104.4 meV per GPa. The gap stays direct, so the least direct gap has nearly the same slope."]}, "run_times": {"this_property": ["r²SCAN relaxation in a fixed cell, 9 runs (54 atoms, 48 k-points): from 46 s (4 steps) to 3.4 min (5 steps) on 16 vCPUs, summing to 14 min.", "r²SCAN single point with band energies, 3 runs (54 atoms, 12 k-points): from 25 s to 1.9 min (both of those: bands at 31 k-points) on 16 vCPUs, summing to 3.2 min.", "Together these used 4.7 vCPU-hours."]}}